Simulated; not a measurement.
{"formula": "NaTl3Nb4O9(PO4)2", "space_group": "Ama2", "property": "refractive index and optical absorption", "method": {"name": "r²SCAN by independent particles, moved to HSE06's gap, without excitons, local fields, phonons or spin–orbit coupling", "program": "dft", "known_error": "In our tests on 54 crystals with direct gaps over 1.2 eV, it missed the refractive index measured below the gap by 3% on average, while Abbe numbers were about a quarter too high, and absorption near the edge was often only half the measured."}, "notes": ["If p, d or f levels of Tl form a band edge, spin–orbit coupling mixes them, which can brighten a weak or forbidden transition, though not one that parity forbids, and can shrink the spread between polarisations.", "The onsets share the error of HSE06's gap. In our tests on 25 oxides of early transition metals to which it gave 2 to 4 eV, HSE06 missed the measured gap, mostly an edge of absorption, by 0.4 eV on average, and was usually too wide.", "The remaining notes are on the crystal's structure and ground state.", "The gap in r²SCAN is typically 20 to 30% too narrow, by our tests."], "values": {"refractive_index_at_long_wavelengths": 2.11, "electronic_permittivity": 4.45, "refractive_index_at_589_nm": 2.19, "refractive_index_at_589_nm_by_polarisation": {"along a": 2.23, "along b": 2.18, "along c": 2.15}, "birefringence_at_long_wavelengths": 0.064, "birefringence_at_589_nm": 0.079, "abbe_number": 19, "onset_of_direct_absorption_at_1_per_μm_eV": 3.98, "onset_above_band_gap_eV": 0.25, "onset_of_direct_absorption_at_10_per_μm_eV": 4.26, "direct_absorption_at_589_nm_per_μm": 0, "efficiency_of_an_ideal_solar_cell_0.5_μm_thick_by_direct_absorption_percent": 0.1}, "structure": {"cell": {"a": 7.363, "b": 21.387, "c": 9.911}, "sites": [["Na", "4a", 0, 0, -0.0011], ["Tl", "4b", 0.25, 0.0282, 0.2905], ["Tl", "4b", 0.25, 0.1986, 0.1163], ["Tl", "4b", 0.25, 0.3606, 0.3025], ["Nb", "4a", 0, 0, 0.629], ["Nb", "4b", 0.25, 0.2366, 0.721], ["Nb", "8c", -0.0004, 0.3463, 0.9391], ["P", "4b", 0.25, 0.0876, 0.8575], ["P", "4b", 0.25, 0.385, 0.6631], ["O", "4b", 0.25, 0.0747, 0.0077], ["O", "4b", 0.25, 0.1501, 0.3647], ["O", "4b", 0.25, 0.1594, 0.8338], ["O", "4b", 0.25, 0.3157, 0.6099], ["O", "4b", 0.25, 0.3541, 0.9931], ["O", "4b", 0.25, 0.4297, 0.5447], ["O", "4b", 0.25, 0.4718, 0.1584], ["O", "8c", 0.0427, 0.065, 0.5048], ["O", "8c", 0.0618, 0.2723, 0.8298], ["O", "8c", 0.0672, 0.1972, 0.5945], ["O", "8c", 0.0751, 0.0613, 0.7927], ["O", "8c", 0.0785, 0.3934, 0.7516]], "relaxed_in": "r²SCAN", "starting_structure": "a measured one from the Crystallography Open Database"}, "ground_state": {"method": "r²SCAN", "program": "dft", "energy_above_hull_meV_per_atom": 0, "magnetic_order": "none"}, "notes_on_the_results": {"notes": ["Every transition is moved up by 0.73 eV, which makes the least direct gap 3.73 eV, as in HSE06. That is also its band gap.", "The transition across r²SCAN's least direct gap, at Γ, is forbidden or nearly so: its Kane energy 2|p|²/m is under 0.01 eV. The first transition at that point whose mean Kane energy is 1 eV or more lies 1.14 eV higher.", "Some polarisation reaches 1 per μm at 3.95 eV, and at 4.10 eV all of them do, a spread of 0.15 eV. By axis, it is first reached at 3.95 eV along a, 3.98 eV along b and 4.10 eV along c.", "Up to 11 eV, the mean ε₂, smoothed by 0.1 eV, has a peak of 5.9 at 5.1 eV."]}, "run_times": {"this_property": ["HSE06 single point with band energies (54 atoms, 3×3×3 k-mesh, bands at 6 k-points): 1.9 min on 32 vCPUs (AMD EPYC).", "r²SCAN single point with independent-particle optics (54 atoms, 24 k-points, 12-point k-mesh for the optics, 416 bands, k·p interpolation between the k-points): 1.7 min on 16 vCPUs (AMD EPYC).", "r²SCAN single point with independent-particle optics (54 atoms, 24 k-points, 1 k-point for the optics, 125 empty bands): 52 s on 16 vCPUs (AMD EPYC).", "Together these used 1.7 vCPU-hours."]}}